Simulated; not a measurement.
{"formula": "ScPd2Sn", "space_group": "Fm-3m", "property": "electron–phonon coupling and superconductivity", "method": {"name": "Harmonic phonons and their coupling to the electrons by linear response in PBEsol, with spin–orbit coupling, and then the isotropic Eliashberg equations, with an assumed μ* of 0.13, the conventional value (arXiv:cond-mat/9604124), which we take at the phonons' root mean square energy", "program": "dft", "known_error": "In our tests on 11 heavy superconductors it gave 0.4 to 3.4 times the measured transition temperatures, and typically 0.8 times."}, "notes": ["The mesh of phonons stands for a supercell 14 Å wide. The electrons' smearing of 0.4 eV, with which the phonons were calculated, can hide a weak charge-density wave. For the sums over the Fermi surface, the phonons and their coupling were interpolated onto a much denser mesh.", "Our own script gets the gap at 0 K, which is Δ and not 2Δ, from the isotropic transition by Mitrović's fit, the coherence length from that gap, and the penetration depth from λ and the plasma energy, as means over directions for a crystal without defects.", "It's in PBEsol since we don't run r²SCAN's linear response with spin–orbit coupling."], "caution": "Some of these results are doubtful; see the notes after them.", "values": {"electron_phonon_coupling_lambda": 0.75, "lambda_by_the_element_that_moves": {"Sc": 0.05, "Pd": 0.57, "Sn": 0.14}, "three_lowest_branches_share_of_lambda_percent": 68, "most_strongly_coupled_share_of_the_zone_that_gives_half_of_lambda_percent": 36, "superconducting_temperature_K": 2.5, "superconducting_temperature_at_other_mu_star_K": {"0.10": 3.3, "0.16": 1.9}, "superconducting_temperature_anisotropic_K": 2.8, "superconducting_temperature_by_mcmillans_formula_K": 2.7, "superconducting_temperature_by_allen_and_dynes_formula_K": 2.8, "superconducting_gap_meV": 0.4, "gap_spread_percent": 76, "london_penetration_depth_nm": 60, "coherence_length_nm": 160, "sommerfeld_coefficient_with_phonon_enhancement_mJ_per_K2_per_mol_of_formula_units": 7.3, "states_of_both_spins_at_fermi_level_per_eV_per_atom": 0.44, "plasma_energy_eV": 4.3, "root_mean_square_fermi_speed_1e6_m_per_s": 0.53, "coupling_weighted_logarithmic_mean_phonon_energy_meV": 7.2, "coupling_weighted_root_mean_square_phonon_energy_meV": 9.7, "lambda_times_mean_square_phonon_energy_meV2": 71, "phonon_energy_below_which_half_of_lambda_lies_meV": 7.2, "highest_phonon_energy_meV": 29}, "measured": ["The measured resistivity is 86.38 μΩ cm, at 300 K, by the van der Pauw method, on a slice of an ingot (Johnson, thesis, 1984).", "The measured superconducting critical temperature is 2.25 K, by transport measurements (quoted by Guo et al., arXiv:1811.06401, 2018).", "A measured resistivity includes scattering by defects, and in a magnet by spins.", "Measured: electron–phonon coupling constant 0.52 (polycrystal, by McMillan's formula, inverted McMillan formula from Tc and the Debye temperature).", "Measured: superconducting temperature 2.25 K (BiF3 type)."], "structure": {"cell": {"a": 6.539}, "sites": [["Sc", "4a", 0, 0, 0], ["Pd", "8c", 0.25, 0.25, 0.25], ["Sn", "4b", 0.5, 0.5, 0.5]], "relaxed_in": "r²SCAN", "starting_structure": "a measured one from the Crystallography Open Database"}, "ground_state": {"method": "r²SCAN", "program": "dft", "energy_above_hull_meV_per_atom": 0, "magnetic_order": "none"}, "notes_on_the_results": {"notes": ["The values aren't for the structure given, but for the one to which it relaxes again in PBEsol without spin–orbit coupling, where its volume is 2.1% smaller.", "The anisotropic transition temperature is from equations that let the gap vary over the Fermi surface, and follow the density of states away from the Fermi level. At a quarter of that temperature, the middle 90% of the states at the Fermi level have gaps of 0.19 to 0.50 meV, a spread of 76% of their mean.", "With an eighth of the points on the mesh for the Fermi surface, λ comes out within 1%, and the transition within 0.1 K. The full mesh's density of states is within 3% of the converged one. The phonons' own mesh wasn't refined. The phonons were calculated directly at none of the wavevectors that would double the primitive cell, so an instability there could be missed."]}, "run_times": {"this_property": ["PBEsol single point (4 atoms, 5×5×5 k-mesh): 4 s on 4 vCPUs (Intel Xeon).", "PBEsol relaxation, 2 runs (4 atoms, 4 steps): 13 s (8×8×8 k-mesh) and 28 s (15×15×15 k-mesh) on 4 vCPUs (Intel Xeon).", "PBEsol+SOC DFPT electron–phonon coupling with its ground state, Boltzmann resistivity and Eliashberg equations (4 atoms, 9×9×9 k-mesh, 3×3×3 q-mesh, 22×22×22 fine k- and q-mesh): 18 min on 60 vCPUs (Intel Xeon).", "Together these used 18 vCPU-hours."]}}